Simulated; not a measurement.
{"formula": "FePd6", "space_group": "C2/m", "property": "orbital make-up of the electronic states", "method": {"name": "r²SCAN, with Löwdin's projections of the states", "program": "our DFT code", "known_error": "In our tests on 61 crystals, our DFT code and VASP agreed within 0.05 eV on a centre and 1 point on a share nine times in ten, but another choice of orbitals often changes a share by 10 to 60% of itself, and typically moves a centre by 0.1 eV, or by 0.3 for an early metal's d and 0.7 for a metal's p."}, "notes": ["Our DFT code projects the states on free atoms' orbitals, made orthogonal by Löwdin's method, and our own script averages over energy, so counts and shares are approximate.", "A shell's centre is the mean energy of the middle 80% of its filled states, over all its element's atoms, and its marks are the means around their 10% and 90% points. Its count includes its share of the bonds, so a formally empty shell has one too.", "Energies are from the Fermi level, and states are counted down to −12 eV. A shell may have gaps between its marks, so its centre is a mean and needn't be a level. Weight in a distant band can pull a mark far out, and the centre too.", "Densities of states are of both spins, and are converged to about 5%, except beside narrow peaks and in dips. Those at the Fermi level are averaged over about 0.1 eV, so beside a steep edge they take in its tail.", "The rest of the states lies in shells that aren't named, such as most elements' outer s, or in no orbital, as between the atoms. Most metals' empty p shells aren't projected on, so their neighbours' counts and shares take in part of that weight.", "The remaining notes are on the crystal's structure and ground state.", "r²SCAN puts the magnetic metals Cr, Fe and Co too low in energy beside many of their compounds, so one that has been made can seem unstable, most of all where that element is among its competing phases.", "r²SCAN can give a metal moments that are too large, or that the real one lacks, and can choose the wrong order."], "structure": {"cell": {"a": 8.673, "b": 3.897, "c": 6.121, "beta": 98.06}, "sites": [["Fe", "2a", 0, 0, 0], ["Pd", "4i", 0.1425, 0, 0.4214], ["Pd", "4i", 0.2847, 0, 0.8615], ["Pd", "4i", 0.4322, 0, 0.2803]], "relaxed_in": "r²SCAN", "starting_structure": "a calculated one from the Alexandria database"}, "values": {"filled_shells": {"Fe 3d": {"electrons_per_atom": 6.3, "centre_eV": -4.03, "lower_mark_eV": -5.4, "upper_mark_eV": -1.3}, "Pd 4d": {"electrons_per_atom": 9.3, "centre_eV": -2.72, "lower_mark_eV": -4.8, "upper_mark_eV": -0.7}}, "states_at_the_fermi_level_per_eV_per_atom": 0.74, "mean_states_per_eV_per_atom_in_ranges_from_the_fermi_level": {"−1.5 to 0 eV": 1.5, "−0.3 to 0 eV": 0.92, "0 to 0.3 eV": 0.65, "0 to 1.5 eV": 0.68}, "shares_at_the_fermi_level_percent": {"Pd 4d": 77, "Fe 3d": 9, "the rest": 13}, "states_at_the_fermi_level_per_eV_per_atom_of_its_element": {"Fe 3d": 0.49, "Pd 4d": 0.67}}, "ground_state": {"method": "r²SCAN", "program": "our DFT code", "energy_above_hull_meV_per_atom": 10, "magnetic_order": "ferromagnetic"}, "notes_on_the_results": {"notes": ["Within 1.5 eV of the Fermi level the density of states, per eV and atom and averaged over about 0.1 eV, is highest (1.91) at the lower end of that range. Within 1.5 eV of the Fermi level it is lowest (0.29) at the upper end of that range.", "The remaining notes are on the crystal's structure and ground state.", "The crystal's relaxation began in space group R-3m with 7 atoms in the primitive cell, and didn't keep that symmetry."]}, "run_times": {"this_property": ["Our DFT code, r²SCAN single point with density of states (28 atoms, 10×10×10 k-mesh, 18×18×18 k-mesh for the density of states, spin-polarised): 33 min on 32 vCPUs (AMD EPYC)."]}}